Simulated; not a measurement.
{"title": "On MgCl₂(10-14), CH₃COOH hands one CH₃COO to one Mg atom, and leaves with one of the surface's halogen atoms", "sort": "barrier of a ligand exchange", "process": "A model of a step in thermal atomic layer etching. Materials and reagents are varied systematically, so this pair needn't be a known or workable etch.", "equation": "Cl* + CH₃COOH → CH₃COO* + HCl", "notation": "A star marks what is bound to the surface. Each gas is the one written molecule, though some would condense or form dimers, as those of Al and Ga do strongly.", "surface": "MgCl₂(10-14). The reacting atom is one of the top Mg atoms, chosen for its low coordination. It starts with 5 Cl as neighbours, of which no Cl is terminal. Only paths that hand the ligand to that atom were searched.", "series": [{"series": "On chlorides, heavier halides and chlorinated surfaces, CH₃COOH hands one CH₃COO to a metal atom, and leaves with one of the surface's halogen atoms", "what_changes": "the surface", "here": "MgCl₂(10-14)"}, {"series": "On the (10-14) face of a dichloride of the CdCl₂ type, CH₃COOH hands one CH₃COO to a metal atom, and leaves with one of the surface's halogen atoms", "what_changes": "the compound", "here": "MgCl₂"}, {"series": "On MgCl₂(10-14), HL hands one L to one Mg atom, and leaves with one of the surface's halogen atoms", "what_changes": "the ligand L", "here": "CH₃COO"}], "method": {"slab": "The slab was cut from the crystal, at r²SCAN+rVV10's lattice, as a stoichiometric and nonpolar one whose ending the learned potential PET-MAD chose. Both its sides were relaxed in r²SCAN+rVV10 before its lowest atoms were held. For this record DFT relaxed all but the 18 held atoms of the slab's 72 (Mg₂₄Cl₄₈), in a periodic cell of 13.03 by 13.03 Å at 113° (1.56 nm²) that is 25 Å high.", "dft": "Plane-wave PAW DFT, with a cutoff of 540 eV (around which the plane waves fade out), the Γ point alone, Gaussian smearing of 0.02 eV and a dipole correction. Each gas is one molecule in a box, at the same cutoff. Structures were converged on r²SCAN+rVV10's own forces, to 0.03 eV/Å unless a doubt says otherwise, by our optimiser, in which a learned potential only chooses the next point. Each energy is then a single point with a search for lower electronic states, magnetic ones included. The values in HSE06-D3(BJ), rev-vdW-DF2, RPBE and ωB97M-V are such single points on r²SCAN+rVV10's structures, and not those methods' own minima or saddles. RPBE has no dispersion term, so can put a state that dispersion binds, as it does a large adsorbed molecule, far too high.", "search": "Paths were searched with the potential PET-MAD (PET-MAD-S 1.6, learned from r²SCAN without spin), with D3(BJ) added. From 32 choices of reacting atoms it relaxed 269 poses with the bonds half made, tried to climb from 43 of them to saddles, and drove the bonds from 20 other starts, and found 37 paths, repeats included. The choices were of these sorts: H goes to a bridging Cl of the same Mg atom; H goes to a bridging Cl that isn't bonded to that Mg atom. 2 of the lowest paths were then tried in DFT. The record gives one that runs downhill from the gas if there is one, and otherwise the lowest, preferring those without side reactions. Each saddle has a negative curvature in DFT, and was followed down on both sides. A lower path, or another reaction altogether, may exist. Any barrier between the gas and the path's start wasn't searched for in DFT. Where a path's products lie above its saddle, it was ranked mostly by their energy in the potential. The potential also searched for deeper bound states, from about 30 starts in which the ligand had already passed. By the potential, none was deep enough for its rise to the products to exceed the path's largest.", "zero_point_terms": "They are harmonic, from the vibrations of 15 atoms at and around the reacting bonds, with all the others held.", "warnings": "The optimiser's points go through the program's interface for dynamics, which can warn of a trajectory's energy whenever the search jumps to an unrelated structure. A real change of electronic state at a given structure shows against its single point, and is then listed as a doubt."}, "known_errors": ["This sort missed our check against the temperatures at which chlorosilanes begin to exchange Cl for F on fluoride powders, which tests only an order. Over 14 cases, the path's highest point over the free reagent in r²SCAN+rVV10 put 16 of 22 like pairs (73%) in the measured order, where the mark was 75% and chance gives 50%. No other reagent or sort of surface was tested. Si(CH₃)₄, which doesn't react, lay above SiCl₄ on 5 of the 5 fluorides that have both values, where the mark was 5 of 6. No single step's measured barrier was found.", "A search with twice the effort and another seed led DFT to a highest saddle or a product over 0.1 eV lower in 8 of 28 repeated cases (by up to 1.19 eV), and to another sort of outcome in 3. On bare oxides alone, it found a lower one in 4 of 7. A finer k-mesh changed 14 cases' energies by 0.003 eV on average (0.4% of their mean size), and by at most 0.01.", "Molecules and crystals passed our check of the changes between like cases, against measured or tabulated enthalpies, which include the vibrations that these energies lack. r²SCAN+rVV10's mean errors, with their shares of the enthalpies' mean size, were 0.17 eV (5%) for 19 sublimations of halides, 0.10 eV (9%) for 13 gaseous dimers and adducts, 0.31 eV (33%) for 9 gas reactions that each exchange two to four F for Cl (half of it from InF₃ alone) and 0.33 eV (35%) for 4 reactions that form gaseous acetylacetonates. In the first two groups its values mostly lie above the enthalpies. On r²SCAN+rVV10's structures the four shares were 4, 8, 50 and 52% in HSE06-D3(BJ); 11, 10, 39 and 46% in rev-vdW-DF2; 43, 42, 41 and 53% in RPBE; 4, 5, 35 and 24% in ωB97M-V.", "Energies are electronic ones, extrapolated to no smearing, with no zero-point, thermal or entropy terms and no spin–orbit coupling. They hold for this slab and coverage, and the slab's size wasn't varied for this case."], "doubts": ["Some of these results are doubtful; see the notes after them."], "reacting_bonds": {"site_and_mechanism": "H goes to a bridging Cl of the same Mg atom", "bonds_to_form": ["O77–Mg24", "H73–Cl61"], "bonds_to_break": ["H73–O74"], "bonds_free_to_break_or_stay": ["Cl61–Mg24"]}, "outcome": "One saddle was found on the path. The step's largest rise is from the path's start to the products apart.", "values": [{"quantity": "barrier", "definition": "The energy of the saddle less that of the path's start.", "eV": {"r²SCAN+rVV10": 0.79, "HSE06-D3(BJ)": 0.87, "rev-vdW-DF2": 0.77, "RPBE": 0.94, "ωB97M-V": 0.76}, "agreement": "The slab's 4 methods with dispersion span 0.11 eV, or 14% of r²SCAN+rVV10's value.", "zero_point_term_to_add_eV": {"r²SCAN+rVV10": -0.12}}, {"quantity": "saddle's energy from the gas", "definition": "The energy of the saddle less that of the reactants apart. It's negative where the saddle lies below the gas's level.", "eV": {"r²SCAN+rVV10": -0.37, "HSE06-D3(BJ)": -0.25, "rev-vdW-DF2": -0.27, "RPBE": 0.36, "ωB97M-V": -0.37}, "agreement": "The slab's 4 methods with dispersion agree on the sign, and span 0.12 eV, or 32% of r²SCAN+rVV10's value. RPBE, without dispersion, has the opposite sign to r²SCAN+rVV10.", "zero_point_term_to_add_eV": {"r²SCAN+rVV10": -0.07}}, {"quantity": "reverse barrier", "definition": "The energy of the saddle less that of the path's end.", "eV": {"r²SCAN+rVV10": 0.01, "HSE06-D3(BJ)": 0.01, "rev-vdW-DF2": 0.01, "RPBE": 0.05, "ωB97M-V": 0.03}, "agreement": "The slab's 4 methods with dispersion span 0.02 eV.", "zero_point_term_to_add_eV": {"r²SCAN+rVV10": -0.01}}, {"quantity": "largest rise", "definition": "Each method's own largest rise from one state to a later one, between the reactants and the products, among the states that it calculated. In r²SCAN+rVV10 it's from the path's start to the products apart.", "eV": {"r²SCAN+rVV10": 1.16, "HSE06-D3(BJ)": 1.17, "rev-vdW-DF2": 1.06, "RPBE": 0.94, "ωB97M-V": 1.14}, "agreement": "The slab's 4 methods with dispersion span 0.11 eV, or 9% of r²SCAN+rVV10's value.", "zero_point_term_to_add_eV": {"r²SCAN+rVV10": -0.16}}, {"quantity": "adsorption energy", "definition": "The energy of the path's start less that of the reactants apart. It's negative where the gas binds, before it reacts. Only places near the reacting sites were searched.", "eV": {"r²SCAN+rVV10": -1.17, "HSE06-D3(BJ)": -1.11, "rev-vdW-DF2": -1.04, "RPBE": -0.58, "ωB97M-V": -1.13}, "agreement": "The slab's 4 methods with dispersion agree on the sign, and span 0.13 eV, or 11% of r²SCAN+rVV10's value. RPBE, without dispersion, has the same sign as r²SCAN+rVV10.", "zero_point_term_to_add_eV": {"r²SCAN+rVV10": 0.05}}, {"quantity": "reaction energy", "definition": "The energy of the products apart less that of the reactants apart. It's negative where the step releases energy. The surface after was relaxed from this path's end, and may not be in its lowest form.", "eV": {"r²SCAN+rVV10": -0.01, "HSE06-D3(BJ)": 0.05, "rev-vdW-DF2": 0.02, "RPBE": 0.15, "ωB97M-V": 0.0}, "agreement": "The slab's 4 methods with dispersion lie on both sides of zero, and span 0.06 eV.", "zero_point_term_to_add_eV": {"r²SCAN+rVV10": -0.12}}, {"quantity": "reaction energy before anything leaves", "definition": "The energy of the path's end less that of the reactants apart.", "eV": {"r²SCAN+rVV10": -0.38, "HSE06-D3(BJ)": -0.26, "rev-vdW-DF2": -0.28, "RPBE": 0.31, "ωB97M-V": -0.4}, "agreement": "The slab's 4 methods with dispersion agree on the sign, and span 0.14 eV, or 37% of r²SCAN+rVV10's value. RPBE, without dispersion, has the opposite sign to r²SCAN+rVV10.", "zero_point_term_to_add_eV": {"r²SCAN+rVV10": -0.07}}, {"quantity": "desorption energy of what leaves", "definition": "The energy of the products apart less that of the path's end. It includes the surface's relaxation afterwards, and no barrier to it was searched for.", "eV": {"r²SCAN+rVV10": 0.38, "HSE06-D3(BJ)": 0.31, "rev-vdW-DF2": 0.3, "RPBE": -0.17, "ωB97M-V": 0.4}, "agreement": "The slab's 4 methods with dispersion agree on the sign, and span 0.10 eV, or 26% of r²SCAN+rVV10's value. RPBE, without dispersion, has the opposite sign to r²SCAN+rVV10.", "zero_point_term_to_add_eV": {"r²SCAN+rVV10": -0.05}}, {"quantity": "reaction energy once the surface has settled", "definition": "The same equation's energy, with the surface after in the lowest form that a separate search found for the ligand on that atom. It was relaxed by DFT, at a cutoff of 570 eV throughout, and no path to it was calculated. This record's doubts don't cover that form. r²SCAN+rVV10 chose that product, and in RPBE the path's own is lower.", "eV": {"r²SCAN+rVV10": -0.26, "rev-vdW-DF2": -0.19, "RPBE": 0.28, "HSE06-D3(BJ)": -0.16, "ωB97M-V": -0.27}, "agreement": "The slab's 4 methods with dispersion agree on the sign, and span 0.11 eV, or 42% of r²SCAN+rVV10's value. RPBE, without dispersion, has the opposite sign to r²SCAN+rVV10."}], "rate_constants": {"about": "log₁₀ of rates in s⁻¹ over one saddle at one site, by harmonic transition-state theory. Each takes its method's energies, and r²SCAN+rVV10's quantum vibrations of the atoms that the zero-point terms cover, with those under 50 cm⁻¹ raised to that. The spread is that of the methods with dispersion. It isn't the whole error, since tunnelling, other paths, anharmonic motion and the other atoms' entropy are left out. None is given where a barrier is too low for the theory, or from a molecule that the method binds by under 3kT. They haven't been checked against measurements, and aren't rates of growth or etching.", "tables": [{"of": "From the gas over the saddle. It's for a free site and an ideal gas at 1 Torr, and holds while adsorbed molecules mostly desorb again. None is given where they would mostly fill the site. The products lie above this saddle, so the whole step can be far slower.", "rates": [{"celsius": 150, "log10_per_second": {"r²SCAN+rVV10": null, "HSE06-D3(BJ)": null, "rev-vdW-DF2": 4.3, "RPBE": -3.2, "ωB97M-V": null}}, {"celsius": 250, "log10_per_second": {"r²SCAN+rVV10": 4.7, "HSE06-D3(BJ)": 3.5, "rev-vdW-DF2": 3.7, "RPBE": -2.4, "ωB97M-V": 4.6}, "spread_in_decades": 1.2}, {"celsius": 350, "log10_per_second": {"r²SCAN+rVV10": 4.1, "HSE06-D3(BJ)": 3.1, "rev-vdW-DF2": 3.3, "RPBE": -1.9, "ωB97M-V": 4.1}, "spread_in_decades": 1.0}]}, {"of": "From the path's start over the saddle. The molecule can desorb instead, so this doesn't rank gases by how readily they react. The products lie above this saddle, so the whole step can be far slower.", "rates": [{"celsius": 150, "log10_per_second": {"r²SCAN+rVV10": 4.4, "HSE06-D3(BJ)": 3.5, "rev-vdW-DF2": 4.7, "RPBE": 2.6, "ωB97M-V": 4.8}, "spread_in_decades": 1.3}, {"celsius": 250, "log10_per_second": {"r²SCAN+rVV10": 6.0, "HSE06-D3(BJ)": 5.3, "rev-vdW-DF2": 6.3, "RPBE": 4.6, "ωB97M-V": 6.3}, "spread_in_decades": 1.0}, {"celsius": 350, "log10_per_second": {"r²SCAN+rVV10": 7.1, "HSE06-D3(BJ)": 6.5, "rev-vdW-DF2": 7.3, "RPBE": 5.9, "ωB97M-V": 7.4}, "spread_in_decades": 0.9}]}]}, "states": {"about": "All of these are r²SCAN+rVV10's, unless a key names another method. An atom's number is its place in the cell, and a bonded neighbour is any atom within about 1.3 times the sum of the covalent radii, which at a saddle can be a mere contact. Energies count from the surface before the step, with any arriving gas far away. An imaginary wavenumber is from DFT's curvature along a direction that the optimiser's model gave, so its size is a lower limit. Stiff vibrations are the harmonic ones above 1300 cm⁻¹, of the atoms around the reacting bonds alone. A slab's gap and edges are those of the whole thin slab at its k-points, surface states and underside included, so they aren't the material's own. Where a molecule has no bound empty level, its LUMO is a state of its box. The dipole is the whole cell's, and is positive where its positive end is on top. A bond is called parted once it's over a fifth longer than at first, so its atoms can still be bonded neighbours.", "in_order": [{"state": "the surface before the step", "is": "a minimum", "lengths_Å": {"Cl61–Mg24": 2.39}, "bonded_neighbours_Å": {"Mg24": "Cl66 2.39, Cl61 2.39, Cl48 2.44, Cl58 2.56, Cl59 2.56", "Cl61": "Mg24 2.39, Mg15 2.39"}, "bader_charges_e": {"Mg24": 1.74, "Cl61": -0.86}, "gap_eV": {"r²SCAN+rVV10": 6.11, "HSE06-D3(BJ)": 6.69}, "band_edges_from_the_vacuum_eV": {"r²SCAN+rVV10": {"highest_filled": -7.84, "lowest_empty": -1.73}, "HSE06-D3(BJ)": {"highest_filled": -8.43, "lowest_empty": -1.74}}, "dipole_e_Å": 0.01}, {"state": "the arriving gas", "is": "a molecule of C₂H₄O₂", "lengths_Å": {"H73–O74": 0.97}, "bonded_neighbours_Å": {"H73": "O74 0.97", "O74": "H73 0.97, C75 1.36", "O77": "C75 1.20"}, "bader_charges_e": {"H73": 0.59, "O74": -1.15, "O77": -1.23}, "homo_lumo_gap_eV": {"r²SCAN+rVV10": 6.05, "HSE06-D3(BJ)": 7.23}}, {"state": "the path's start", "is": "a minimum", "energy_eV": -1.17, "lengths_Å": {"O77–Mg24": 2.02, "H73–Cl61": 2.09, "H73–O74": 0.99, "Cl61–Mg24": 2.51}, "bonded_neighbours_Å": {"Mg24": "O77 2.02, Cl66 2.42, Cl61 2.51, Cl48 2.56, Cl58 2.56, Cl59 2.63", "Cl61": "Mg15 2.42, Mg24 2.51", "H73": "O74 0.99", "O74": "H73 0.99, C75 1.32", "O77": "C75 1.23, Mg24 2.02"}, "bader_charges_e": {"Mg24": 1.75, "Cl61": -0.83, "H73": 0.62, "O74": -1.19, "O77": -1.33, "sum over the atoms from the gas": -0.04}, "gap_eV": {"r²SCAN+rVV10": 5.56, "HSE06-D3(BJ)": 6.57}, "dipole_e_Å": 0.6}, {"state": "the saddle", "is": "a saddle", "energy_eV": -0.37, "lengths_Å": {"O77–Mg24": 1.97, "H73–Cl61": 1.3, "H73–O74": 2.08, "Cl61–Mg24": 2.79}, "angles_deg": {"Cl61–Mg24–O77": 82, "O74–H73–Cl61": 129, "Mg24–Cl61–H73": 91}, "imaginary_wavenumber_per_cm": 125, "bonded_neighbours_Å": {"Mg24": "O77 1.97, Cl66 2.41, Cl58 2.50, Cl48 2.59, Cl59 2.59, Cl61 2.79", "Cl61": "H73 1.30, Mg24 2.79, Mg15 2.98", "H73": "Cl61 1.30", "O74": "C75 1.27, Mg15 1.98", "O77": "C75 1.26, Mg24 1.97"}, "bader_charges_e": {"Mg24": 1.75, "Cl61": -0.38, "H73": 0.35, "O74": -1.36, "O77": -1.35}, "gap_eV": {"r²SCAN+rVV10": 6.0, "HSE06-D3(BJ)": 6.71}, "dipole_e_Å": 0.33, "other_bonds_since_the_reactants": "Mg15–O74 formed, and Mg15–Cl61 parted"}, {"state": "the path's end", "is": "a minimum", "energy_eV": -0.38, "lengths_Å": {"O77–Mg24": 1.96, "H73–Cl61": 1.29, "H73–O74": 2.68, "Cl61–Mg24": 2.85}, "bonded_neighbours_Å": {"Mg24": "O77 1.96, Cl66 2.42, Cl58 2.49, Cl59 2.55, Cl48 2.59, Cl61 2.85", "Cl61": "H73 1.29, Mg15 2.84, Mg24 2.85", "H73": "Cl61 1.29", "O74": "C75 1.26, Mg15 1.96", "O77": "C75 1.26, Mg24 1.96"}, "bader_charges_e": {"Mg24": 1.75, "Cl61": -0.34, "H73": 0.34, "O74": -1.36, "O77": -1.36}, "gap_eV": {"r²SCAN+rVV10": 5.81, "HSE06-D3(BJ)": 6.68}, "dipole_e_Å": 0.32, "other_bonds_since_the_reactants": "Mg15–O74 formed"}, {"state": "the surface after the step", "is": "a minimum", "lengths_Å": {"O77–Mg24": 1.92}, "stiff_vibrations_per_cm": [1372, 1453, 1465, 1497, 1618, 3052, 3119, 3163], "bonded_neighbours_Å": {"Mg24": "O77 1.92, Cl66 2.41, Cl58 2.46, Cl48 2.50, Cl59 2.59", "O74": "C75 1.26, Mg15 1.92", "O77": "C75 1.26, Mg24 1.92"}, "bader_charges_e": {"Mg24": 1.75, "O74": -1.37, "O77": -1.37}, "gap_eV": {"r²SCAN+rVV10": 5.75, "HSE06-D3(BJ)": 6.59}, "band_edges_from_the_vacuum_eV": {"r²SCAN+rVV10": {"highest_filled": -7.2, "lowest_empty": -1.45}, "HSE06-D3(BJ)": {"highest_filled": -8.03, "lowest_empty": -1.45}}, "dipole_e_Å": 0.25, "other_bonds_since_the_reactants": "Mg15–O74 formed"}, {"state": "the leaving gas", "is": "a molecule of HCl", "lengths_Å": {"H73–Cl61": 1.28}, "stiff_vibrations_per_cm": [2971], "bonded_neighbours_Å": {"Cl61": "H73 1.28", "H73": "Cl61 1.28"}, "bader_charges_e": {"Cl61": -0.29, "H73": 0.29}, "homo_lumo_gap_eV": {"r²SCAN+rVV10": 7.77, "HSE06-D3(BJ)": 8.29}}]}, "structures": {"about": "Positions in Å of the reacting groups and the atoms that hold them, with the vacuum along +z. The minima and saddles are r²SCAN+rVV10's. The slab is periodic in its plane, so two bonded atoms may be printed a cell apart.", "the path's start": "Mg15 12.90 -0.27 13.81; Mg24 9.85 1.87 14.18; Cl48 9.99 1.98 11.63; Cl58 9.25 4.35 13.99; Cl59 12.45 2.20 14.01; Cl61 10.55 -0.54 14.31; Cl66 7.46 1.51 14.31; H73 10.78 -0.06 16.33; O74 10.99 0.38 17.20; C75 10.64 1.64 17.14; C76 10.95 2.43 18.37; O77 10.12 2.15 16.16; H78 11.85 3.01 18.16; H79 11.12 1.78 19.22; H80 10.15 3.14 18.56", "the saddle": "Mg15 13.12 0.00 14.23; Mg24 9.92 2.02 14.25; Cl48 9.98 2.01 11.67; Cl58 9.29 4.43 14.05; Cl59 12.45 2.42 13.93; Cl61 10.26 -0.72 13.83; Cl66 7.55 1.60 14.44; H73 10.70 -0.87 15.04; O74 12.24 0.16 15.99; C75 11.47 0.96 16.61; C76 11.76 1.23 18.05; O77 10.49 1.54 16.07; H78 12.49 2.05 18.09; H79 12.22 0.36 18.52; H80 10.87 1.55 18.57", "the path's end": "Mg15 13.10 -0.01 14.27; Mg24 9.96 2.07 14.28; Cl48 9.99 2.02 11.68; Cl58 9.30 4.46 14.06; Cl59 12.47 2.44 13.94; Cl61 10.39 -0.70 13.77; Cl66 7.60 1.61 14.44; H73 10.22 -1.03 15.00; O74 12.34 0.24 16.06; C75 11.48 0.95 16.64; C76 11.65 1.19 18.12; O77 10.49 1.49 16.07; H78 12.35 2.02 18.24; H79 12.10 0.31 18.59; H80 10.71 1.46 18.58"}, "notes_on_the_results": {"doubts": ["This path leaves the surface 0.25 eV above its lowest form, so its reaction energy, and any rise to its products, overstate what the exchange has to cost."]}, "run_times": ["search for a molecule's low forms with the learned potential OrbMol-v2, 2 runs (2 to 8 atoms): 9 to 14 s each on 8 vCPUs (AMD EPYC, Intel Xeon).", "search for the step's paths with the learned potential PET-MAD and D3(BJ) (80 atoms): 3,463 s on 16 vCPUs (AMD EPYC).", "r²SCAN+rVV10 relaxation, with the learned potential PET-MAD choosing the steps, 10 runs (72 to 80 atoms): 39 to 225 s each on 16 vCPUs (AMD EPYC, Intel Xeon).", "r²SCAN+rVV10 single point, with a search for lower electronic states, 13 runs (72 to 80 atoms): 41 to 178 s each on 16 vCPUs (AMD EPYC, AMD EPYC 9755, Intel Xeon, Intel Xeon 6975P-C).", "r²SCAN+rVV10 relaxation of a molecule in the DFT code, with the learned potential PET-MAD choosing the steps, 3 runs (2 to 8 atoms): 15 to 30 s each on 8 vCPUs (AMD EPYC, Intel Xeon).", "r²SCAN+rVV10 single point of a molecule in the DFT code, with a search for lower electronic states, 5 runs (2 to 8 atoms): 13 to 40 s each on 8 vCPUs (AMD EPYC, AMD EPYC 9755).", "r²SCAN+rVV10 search for saddles and their ends in the DFT code, with the learned potential PET-MAD choosing the steps (80 atoms): 735 s on 16 vCPUs (Intel Xeon).", "rev-vdW-DF2 single point of a molecule in the DFT code, with a search for lower electronic states, 4 runs (2 to 8 atoms): 12 to 44 s each on 8 vCPUs (AMD EPYC, Intel Xeon).", "RPBE single point of a molecule in the DFT code, with a search for lower electronic states, 4 runs (2 to 8 atoms): 9 to 55 s each on 8 vCPUs (AMD EPYC, Intel Xeon).", "HSE06-D3(BJ) single point of a molecule in the DFT code, with a search for lower electronic states, 4 runs (2 to 8 atoms): 10 to 55 s each on 8 vCPUs (AMD EPYC, Intel Xeon).", "ωB97M-V single point of a molecule in the DFT code, with a search for lower electronic states, 4 runs (2 to 8 atoms): 28 to 151 s each on 8 vCPUs (AMD EPYC, Intel Xeon).", "rev-vdW-DF2 single point, with a search for lower electronic states, 3 runs (72 to 78 atoms): 34 to 130 s each on 16 vCPUs (AMD EPYC, Intel Xeon).", "RPBE single point, with a search for lower electronic states, 3 runs (72 to 78 atoms): 21 to 64 s each on 16 vCPUs (AMD EPYC, Intel Xeon 6975P-C).", "HSE06-D3(BJ) single point, with a search for lower electronic states (72 atoms): 432 s on 16 vCPUs (AMD EPYC 9755).", "ωB97M-V single point, with a search for lower electronic states (72 atoms): 1,340 s on 16 vCPUs (AMD EPYC 9755).", "rev-vdW-DF2 single points on 4 structures in the DFT code, with a search for lower electronic states (80 atoms): 286 s on 16 vCPUs (Intel Xeon).", "RPBE single points on 4 structures in the DFT code, with a search for lower electronic states (80 atoms): 211 s on 16 vCPUs (Intel Xeon).", "HSE06-D3(BJ) single points on 4 structures in the DFT code, with a search for lower electronic states (80 atoms): 60 s on one H100.", "ωB97M-V single points on 4 structures in the DFT code, with a search for lower electronic states (80 atoms): 121 s on one H100.", "r²SCAN+rVV10 force constants by finite differences in the DFT code, 5 runs (72 to 80 atoms): 463 to 1,269 s each on 16 vCPUs (AMD EPYC, Intel Xeon).", "r²SCAN+rVV10 force constants by finite differences in the DFT code, 2 runs (2 to 8 atoms): 23 to 514 s each on 8 vCPUs (AMD EPYC, Intel Xeon).", "search for bound states with the learned potential PET-MAD and D3(BJ) (80 atoms): 187 s on 16 vCPUs (AMD EPYC).", "HSE06-D3(BJ) single point, with a search for lower electronic states (72 atoms): 16 s on one H200.", "ωB97M-V single point, with a search for lower electronic states (72 atoms): 29 s on one H200.", "search for low forms with the learned potential PET-MAD and D3(BJ) (78 atoms): 688 s on 16 vCPUs (AMD EPYC).", "HSE06-D3(BJ) single point, with a search for lower electronic states (78 atoms): 14 s on one H100.", "ωB97M-V single point, with a search for lower electronic states (78 atoms): 35 s on one H100.", "r²SCAN+rVV10 relaxation of a molecule in the DFT code, with the learned potential OrbMol-v2 choosing the steps, 2 runs (2 to 8 atoms): 13 to 18 s each on 16 vCPUs (AMD EPYC)."]}